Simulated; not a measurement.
{"formula": "Be4WO7", "space_group": "F-43m", "property": "refractive index and optical absorption", "method": {"name": "r²SCAN by independent particles, moved to HSE06's gap, without excitons, local fields, phonons or spin–orbit coupling", "program": "dft", "known_error": "In our tests on 54 crystals with direct gaps over 1.2 eV, it missed the refractive index measured below the gap by 3% on average, while Abbe numbers were about a quarter too high, and absorption near the edge was often only half the measured."}, "notes": ["If p, d or f levels of W form a band edge, spin–orbit coupling mixes them, which can brighten a weak or forbidden transition, though not one that parity forbids.", "The onsets share the error of HSE06's gap. In our tests on 35 oxides of early transition metals to which it gave over 4 eV, HSE06's gap was always wider than the measured one, mostly an edge of absorption, by 1.0 eV on average.", "The remaining notes are on the crystal's structure and ground state.", "In a wide-gap oxide of Ti, V, Nb, Ta, Mo or W, the gap in r²SCAN is typically 0 to 15% below the measured edge of absorption, by our tests."], "caution": "Some of these results are doubtful; see the notes after them.", "structure": {"cell": {"a": 7.59}, "sites": [["Be", "16e", 0.3744, 0.3744, 0.3744], ["W", "4a", 0, 0, 0], ["O", "4c", 0.25, 0.25, 0.25], ["O", "24f", 0.2527, 0, 0]], "relaxed_in": "r²SCAN", "starting_structure": "a calculated one, made by putting other elements into a structure from the Materials Project or the Crystallography Open Database and relaxing it with the learned potential PET-OMat"}, "values": {"refractive_index_at_long_wavelengths": 2.0, "electronic_permittivity": 4.0, "refractive_index_at_589_nm": 2.07, "abbe_number": 20, "onset_of_direct_absorption_at_1_per_μm_eV": 4.16, "onset_above_band_gap_eV": 0.1, "onset_of_direct_absorption_at_10_per_μm_eV": 4.35, "direct_absorption_at_589_nm_per_μm": 0, "efficiency_of_an_ideal_solar_cell_0.5_μm_thick_by_direct_absorption_percent": 0.0}, "ground_state": {"method": "r²SCAN", "program": "dft", "energy_above_hull_meV_per_atom": 36, "magnetic_order": "none"}, "notes_on_the_results": {"notes": ["Every transition is moved up by 1.06 eV, which makes the least direct gap 4.15 eV, as in HSE06. The band gap in HSE06 is 4.06 eV, and without phonons nothing is absorbed between the two.", "The transition across r²SCAN's least direct gap, at X, is forbidden or nearly so: its Kane energy 2|p|²/m is under 0.01 eV. The first transition at that point whose mean Kane energy is 1 eV or more lies 0.83 eV higher.", "Up to 11 eV, the mean ε₂, smoothed by 0.1 eV, has peaks of 6.9 at 5.1 eV and 4.0 at 6.9 eV.", "Spin–orbit coupling, which is left out, narrows the least direct gap by 0.14 eV, and may move the onsets by as much."]}, "run_times": {"this_property": ["HSE06 single point (12 atoms, 4×4×4 k-mesh): 9 s on 16 vCPUs (Intel Xeon).", "r²SCAN single point with independent-particle optics (12 atoms, 6×6×6 k-mesh, 66 bands, k·p interpolation between the k-points): 25 s on 4 vCPUs (Intel Xeon).", "r²SCAN single point with independent-particle optics (12 atoms, 6×6×6 k-mesh, 1 k-point for the optics, 23 empty bands): 10 s on 4 vCPUs (Intel Xeon).", "Together these used 4.7 vCPU-minutes."]}}